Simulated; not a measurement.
{"formula": "Rb2ZrF6", "space_group": "Cmcm", "property": "relaxed structure and formation energy", "method": {"name": "r²SCAN", "program": "dft", "known_error": "On oxides and halides in our tests, it missed measured formation enthalpies by 0.07 eV per atom and volumes by 1% on average. Its competing phases and elements may have used any of our builds. Put on one zero, their energies agreed within 0.13 meV per atom in nine of ten, but about one magnetic run in fifty ended in another state."}, "notes": ["A learned potential took the relaxation's first steps, and DFT finished it. No distortion of lower symmetry was looked for, except any that an order of spins or orbitals brings, so the crystal may be unstable against one.", "The hull is built from a list of measured and predicted phases of these elements, in the same method. Most of those were relaxed by a learned potential and then loosely by DFT, which in a few left the potential's cell as it was.", "In our tests the cohesive energies of 22 transition metals missed by 0.4 eV per atom on average, and a compound carries its elements' errors in proportion.", "A label such as F1 counts that element's sites, in the structure's order.", "The formation energy is relative to bcc Rb, ω-Zr (lower in r²SCAN than its usual form) and F₂ molecules.", "The gap of a halide in r²SCAN is typically 25 to 35% too narrow, by our tests."], "structure": {"cell": {"a": 6.787, "b": 11.958, "c": 7.006}, "sites": [["Rb", "8f", 0, 0.1556, 0.0007], ["Zr", "4c", 0, 0.451, 0.25], ["F", "8f", 0, 0.4042, 0.5452], ["F", "8g", 0.1833, 0.3097, 0.25], ["F", "8g", 0.2164, 0.0092, 0.25]], "relaxed_in": "r²SCAN", "before_relaxation": {"source": "a guess, made by putting other elements into another crystal's structure, and relaxing or resizing it with learned potentials", "space_group": "Cmcm", "cell": {"a": 6.768, "b": 11.865, "c": 7.037}, "sites": [["Rb", "8f", 0, 0.156, 0.0003], ["Zr", "4c", 0, 0.4523, 0.25], ["F", "8f", 0, 0.4035, 0.5444], ["F", "8g", 0.1835, 0.3101, 0.25], ["F", "8g", 0.2154, 0.0109, 0.25]]}}, "values": {"formation_energy_eV_per_atom": -3.68, "energy_above_hull_meV_per_atom": 0, "cohesive_energy_eV_per_atom": 5.06, "band_gap_eV": 6.59, "gap_is_direct": true, "least_direct_gap_eV": 6.59, "density_g_per_cm3": 4.39, "volume_Å3_per_atom": 15.79, "magnetic_order": "none", "dimensions_of_bonding": 3, "is_polar": false, "nearest_neighbours_Å": {"Zr–F": 2.05, "Rb–F": 2.81}, "neighbours": {"Rb": "9 F at 2.81 to 3.02 Å [2 more F at 3.48 Å]", "Zr": "8 F at 2.05 to 2.25 Å [ZrF₈ triangular dodecahedron]", "F1": "2 Zr at 2.14 and 2.25 Å (115° apart) and 1 Rb at 2.99 Å", "F2": "1 Zr at 2.10 Å and 4 Rb (2 at 2.81 and 2 at 2.83 Å)", "F3": "1 Zr at 2.05 Å and 4 Rb (2 at 2.88 and 2 at 3.02 Å)"}, "shortest_distances_of_other_pairs_Å": {"Rb–Rb": 3.49, "Zr–Zr": 3.69, "Rb–Zr": 3.94}, "lowest_mixture_of_other_formulas": [{"formula": "Rb5Zr2F13", "space_group": "C2/m", "share_of_atoms": 0.741, "formation_energy_eV_per_atom": -3.602, "structure_is_by_analogy": true}, {"formula": "RbZrF5", "space_group": "P-1", "share_of_atoms": 0.259, "formation_energy_eV_per_atom": -3.841, "structure_is_from": "the Materials Project"}], "energy_above_that_mixture_meV_per_atom": -16}, "measured": ["Measured on Rb2ZrF6 (P-3m1): volume 17.60 Å³/atom (diffraction)."], "notes_on_the_results": {"notes": ["Through its 8 F, Zr shares edges with 2 Zr. That count leaves out Rb.", "Another structure of this formula, one built by analogy with a form of K₂ZrF₆, in space group C2/c, lies 1 meV per atom below the crystal, which counts as a tie, and has nearly the same volume.", "Another structure of this formula, a measured one (COD 1534286) in space group P-3m1, lies 4 meV per atom above the crystal, which counts as a tie, and its volume is about 9% larger.", "The relaxed crystal is itself among the listed phases, one built by analogy with a form of K₂ZrF₆.", "No moments survive from a start with parallel spins.", "The band gap is direct, at Γ."]}, "run_times": {"relaxation_and_ground_state": ["The learned potential PET-MAD, first guess at the structure, which DFT may not use (18 atoms): 16 s on 4 vCPUs (AMD EPYC).", "r²SCAN single point, 2 runs (18 atoms): 20 s (36 k-points, spin-polarised) and 27 s (144 k-points) on 4 vCPUs (Intel Xeon).", "r²SCAN relaxation (18 atoms, 36 k-points, 5 steps): 19 s on 4 vCPUs (Intel Xeon).", "r²SCAN single point with band energies (18 atoms, 36 k-points, bands at 55 k-points): 8 s on 16 vCPUs (Intel Xeon).", "r²SCAN single point with band energies (18 atoms, 36 k-points, bands at 24 k-points): 19 s on 4 vCPUs (Intel Xeon).", "Together these used 8.9 vCPU-minutes."]}}